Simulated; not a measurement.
{"formula": "LaIrZnAl", "space_group": "R3m", "property": "magnetic ground state among collinear orders", "method": {"name": "r²SCAN", "program": "dft", "known_error": "On metals with no moment on V to Ni or in an f shell in our tests, it told rightly whether a magnet has a net moment or is an antiferromagnet in 4 of 7, gave moments to 7 of 18 that have no magnetic order, and made weak magnets' moments several times too large. Its competing phases and elements may have used any of our builds. Put on one zero, their energies agreed within 0.13 meV per atom in nine of ten, but about one magnetic run in fifty ended in another state."}, "notes": ["The moments are spins alone, and a site's is that within a sphere whose radius is about 0.4 of its atom's shortest bond.", "The values with spin–orbit coupling rest on a further run, with no atom moved and the spins started along c. All the others leave it out."], "caution": "Some of these results are doubtful; see the notes after them.", "values": {"magnetic_order": "ferromagnetic", "kind_of_order_is_decided_in_this_method": false, "net_moment_μB_per_formula_unit": 0.22, "magnetisation_T": 0.031, "site_moments_μB": {"La": 0.04, "Ir": 0.04}, "spin_polarisation_at_fermi_level_percent": -20, "with_spin_orbit": {"net_spin_moment_μB_per_formula_unit": 0.19}, "without_it_on_the_same_k_points": {"net_spin_moment_μB_per_formula_unit": 0.22}, "list_of_orders": [{"order": "parallel spins", "energy_meV_per_magnetic_atom": 0}, {"order": "no moments", "energy_meV_per_magnetic_atom": 1.5}]}, "structure": {"cell": {"a": 4.363, "c": 15.419}, "sites": [["La", "3a", 0, 0, 0], ["Ir", "3a", 0, 0, 0.1941], ["Zn", "3a", 0, 0, 0.8009], ["Al", "3a", 0, 0, 0.5251]], "relaxed_in": "r²SCAN", "starting_structure": "a calculated one from the Alexandria database"}, "ground_state": {"method": "r²SCAN", "program": "dft", "energy_above_hull_meV_per_atom": 68}, "notes_on_the_results": {"notes": ["By their coarse meshes of k-points, the list's energies can be several meV off.", "The polarisation is averaged over about 0.1 eV, and is negative since it favours the minority spin.", "The magnetic order is undecided, since the lowest states are too close to rank with confidence. The values are for one of them. DFT often gives a metal weak moments that the real one lacks, so this one's may not be real.", "No state is clearly lower than this one, of those found from five collinear starts. The list's distances and energies, per La or Ir or Zn atom, are from rougher runs with fewer k-points, on the structure relaxed from parallel spins. With the two compared states relaxed and with the full k-points, the best other state lies 2.0 meV per La or Ir or Zn atom higher. One rougher run, whose opposed spins are slight within the atomic spheres, ended 1.0 meV per La or Ir or Zn atom above parallel spins, and isn't counted among the other states."]}}